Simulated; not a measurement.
{"formula": "Zr3TaSe8", "space_group": "R-3m", "property": "optical response and colour of a metal", "method": {"name": "r²SCAN+rVV10", "program": "dft", "known_error": "In our tests on 21 metals, its reflectance near 633 nm missed the measured one by 4 percentage points in the median, but by 19 to 28 in copper, TiN and AuAl₂, and in an earlier test by 38 in VN."}, "notes": ["The spectrum is that of independent particles, without local fields or spin–orbit coupling. The free electrons' damping isn't calculated, but taken as 0.1 eV. The transitions between bands are smeared by 0.1 eV, and their lifetimes, which would smooth peaks and dips, are left out.", "A reflectance is a flat surface's at normal incidence, and the colour is that of its mirror reflection in daylight. They and ε are means over polarisations. The film is free-standing and has that mean ε, and the sunlight is AM1.5G. The sphere is far smaller than the wavelength, and a value for a range is a mean over photon energy. The dip is the lowest clear local minimum from 390 to 750 nm, and its place is only rough.", "Local fields would change ε most for light polarised perpendicular to its layers.", "The lowest plasmon is taken as the first energy at which ε₁ rises through zero with an ε₂ under 2, or under 5 if that zero is sharp. The strongest peak of energy loss can lie far higher."], "values": {"unscreened_plasma_energy_of_free_electrons_eV": 2.48, "least_unscreened_plasma_energy_over_polarisations_eV": 1.32, "polarisation_of_plasmon_and_onset": "across c", "lowest_plasmon_eV": 0.83, "interband_onset_eV": null, "width_of_clear_window_above_plasmon_eV": 0.26, "reflectance_percent": {"450 nm": 28, "550 nm": 44, "633 nm": 45, "650 nm": 45}, "permittivity_at_633_nm": {"ε1": 6.4, "ε2": 16}, "dip_in_reflectance": {"wavelength_nm": 400, "reflectance_percent": 19}, "interband_ε2": {"0.5 eV": 2.8, "0.75 eV": 0.8, "1 eV": 0.54, "1.25 eV": 3.2, "1.5 eV": 6.3, "2 eV": 16, "3 eV": 3.2, "5 eV": 11}, "colour_CIELAB": {"L*": 71, "a*": -4, "b*": 19, "C*": 20}, "sunlight_absorbed_by_an_opaque_piece_percent": 64, "daylight_through_a_10_nm_film_percent": 39, "width_of_hyperbolic_range_eV": 0.24, "absorption_of_a_small_sphere_in_water_um2_per_um3": {"400 to 700 nm": 19, "700 to 1350 nm": 2.2}, "mean_interband_ε2_from_800_to_2500_nm": 2.4}, "structure": {"cell": {"a": 7.414, "c": 19.007}, "sites": [["Zr", "9d", 0.5, 0, 0.5], ["Ta", "3b", 0, 0, 0.5], ["Se", "6c", 0, 0, 0.2513], ["Se", "18h", 0.1611, 0.8389, 0.5834]], "relaxed_in": "r²SCAN+rVV10", "starting_structure": "a calculated one from the Alexandria database"}, "ground_state": {"method": "r²SCAN+rVV10", "program": "dft", "energy_above_hull_meV_per_atom": 37, "magnetic_order": "none"}, "notes_on_the_results": {"notes": ["The free electrons' plasma energy is 2.48 eV (2.9 across c and 1.3 along c). The plasmon is given for light polarised across c, where the crystal conducts best. With the transitions between bands, the lowest plasmon lies at 0.83 eV, where that polarisation's ε₁ rises through zero and ε₂, with the free electrons' part, is 2.4. With such a loss a zero counts only if its width is under a fifth of its energy, and this one's width is 0.12 eV, which depends on the assumed damping. By axis, the lowest plasmons are: 0.83 eV across c and none under 8 eV (a zero at 0.46 eV is too damped) along c.", "Up to 8 eV, the mean ε₂ of the transitions between bands has local peaks of 16 at 1.9 eV and 11 at 5.1 eV. For light polarised across c, the ε₂ of the transitions between bands is already over 1 at 0.3 eV, the lowest energy that is looked at, so no onset is given. But it falls under 1 higher up. Counting only energies below 5 eV, it stays there longest from 0.75 eV, and that stretch ends at 1.08 eV. It stays under 1 from the plasmon up to 1.08 eV, which is a clear window of 0.26 eV.", "At 633 nm, by axis, ε is 4.4 + 21i across c and 10 + 6.5i along c. Depending on the polarisation, it reflects 52% across c and 33% along c, a contrast of 19 points.", "Between 0.5 and 5 eV, a small sphere of it in water absorbs with its most prominent peak at 0.76 eV, where its cross-section for each volume is 19 μm² per μm³ and ε is −3.0 + 2.9i for the polarisation that absorbs most. By 5 eV that cross-section has risen further, to 28. The sphere's plasmon needs ε₁ near −3.5 and a small ε₂.", "From 0.52 eV to 0.76 eV the crystal is hyperbolic: ε₁ is negative for one polarisation and positive for another, and in both larger in size than ε₂. The loss matters least at 0.58 eV, where ε is −17 + 6.2i across c and 3.4 + 1.2i along c. Its lower end is set by the positive ε₁, and just beyond it ε is 1.7 + 1.7i along c. Its upper end is set by the negative ε₁, and just beyond it ε is −2.6 + 2.8i across c."]}, "run_times": {"this_property": ["r²SCAN+rVV10 single point with independent-particle optics (12 atoms, 6×6×6 k-mesh, 195 bands, k·p interpolation between the k-points): 4.5 min on 4 vCPUs (Intel Xeon)."]}}